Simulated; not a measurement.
{"material": "amorphous B₅₅Si₂₄Y₂₁ oxide", "nominal_atomic_percent": {"B": 20.99, "O": 61.83, "Si": 9.16, "Y": 8.02}, "how_its_cells_were_made": "The learned potential PET-MAD-S 1.6 cooled 6 melts of about 99 atoms (starting temperature 3600 to 4300 K) at 98 to 120 K/ps, with its pressure corrected to DFT's, to 45% of their starting temperature, and then to 300 K in a few ps. VASP, in r²SCAN+rVV10 without spin, then relaxed each glass's atoms and volume at 0 K. Springs kept the hot anions from pairing. So fast a quench leaves more disorder than a real glass has, and the composition may really crystallise or unmix.", "cell": "Number 4 of 6. One cell's values scatter about the glass's.", "atoms_in_the_cell": {"B": 22, "O": 63, "Si": 9, "Y": 8}, "structure": {"method": "A learned potential's quench, last relaxed in r²SCAN+rVV10 by our DFT code.", "cubic_cell_side_angstrom": 10.565, "positions_angstrom": {"B": [[0.02, 1.92, 6.07], [4.81, 1.48, 8.84], [6.42, 2.78, 3.18], [2.98, 8.78, 3.31], [5.21, 7.67, 3.7], [2.74, 3.8, 6.97], [1.36, 10.2, 6.18], [5.84, 7.11, 9.27], [2.04, 6.38, 3.47], [10.03, 5.61, 5.18], [2.83, 0.67, 2.67], [8.3, 2.59, 9.13], [0.88, 1.57, 3.88], [5.25, 1.0, 2.05], [9.89, 8.89, 1.18], [4.95, 9.58, 0.61], [5.35, 3.78, 10.04], [7.3, 8.96, 0.54], [2.23, 2.47, 1.02], [9.88, 8.93, 5.75], [6.21, 0.13, 7.09], [10.25, 10.06, 3.42]], "O": [[4.32, 7.19, 5.82], [5.26, 9.66, 6.56], [5.54, 3.15, 4.11], [10.28, 7.63, 0.63], [0.08, 0.74, 3.11], [1.64, 9.07, 9.32], [4.33, 8.71, 3.41], [3.47, 3.05, 6.1], [8.96, 4.73, 4.84], [1.77, 3.16, 7.83], [2.58, 1.22, 1.38], [2.63, 10.14, 5.87], [0.17, 5.46, 6.32], [7.49, 9.39, 9.82], [7.76, 3.21, 3.34], [10.31, 10.03, 0.47], [2.39, 5.53, 4.46], [8.94, 8.07, 6.12], [2.91, 5.13, 7.05], [10.53, 6.68, 8.76], [0.62, 8.96, 6.25], [7.0, 6.83, 9.93], [6.46, 7.99, 4.06], [6.22, 1.17, 6.06], [8.31, 8.75, 1.41], [1.71, 3.38, 1.89], [9.7, 9.71, 8.59], [1.57, 6.0, 2.26], [10.22, 8.98, 2.61], [2.22, 1.48, 3.78], [9.06, 3.5, 9.71], [6.31, 1.83, 2.22], [7.8, 5.82, 2.6], [4.9, 6.37, 3.26], [9.61, 9.78, 4.66], [6.29, 4.46, 6.38], [6.01, 7.53, 7.92], [7.41, 2.95, 8.07], [5.23, 0.31, 0.89], [8.2, 5.42, 7.87], [2.24, 6.91, 10.23], [5.08, 2.48, 9.72], [9.99, 4.31, 2.4], [3.5, 1.27, 8.42], [5.76, 0.64, 8.4], [5.7, 4.66, 8.99], [9.67, 2.58, 6.82], [0.61, 0.75, 6.48], [10.27, 6.6, 4.3], [3.8, 9.28, 10.56], [4.64, 7.09, 9.9], [7.56, 10.18, 7.35], [4.29, 0.85, 3.02], [0.5, 5.14, 0.13], [0.91, 1.03, 9.21], [2.39, 9.87, 2.79], [3.43, 8.15, 7.94], [5.33, 4.24, 0.73], [2.17, 7.74, 3.79], [2.35, 2.88, 10.28], [8.35, 1.28, 9.5], [0.27, 2.39, 4.8], [5.99, 8.69, 0.97]], "Si": [[8.22, 10.44, 8.8], [0.64, 6.73, 10.24], [0.45, 10.08, 9.59], [4.78, 8.18, 6.99], [0.8, 4.69, 1.67], [6.86, 4.51, 7.89], [2.15, 2.0, 8.95], [3.12, 8.14, 9.59], [8.64, 4.59, 3.21]], "Y": [[10.32, 4.45, 8.28], [8.5, 7.77, 3.66], [5.91, 6.18, 1.28], [8.48, 7.54, 8.24], [4.12, 1.09, 5.31], [1.96, 6.94, 6.18], [4.48, 4.97, 5.11], [7.65, 2.79, 5.75]]}}, "density": {"method": "The volume that VASP's r²SCAN+rVV10 gave after the learned potential's quench.", "known_error": "It was 4% from the measured density (root mean square) in 45 oxide glasses and dense films.", "g_per_cm3": 3.11}, "thermal_conductivity": {"method": "Calculated by the harmonic theory of Allen and Feldman, in r²SCAN+rVV10 without spin, by our plane-wave PAW DFT code. That relaxed the cell's atoms again at its volume, to 0.003 eV/Å, and found its force constants by perturbation theory, at 500 eV and Γ. They were interpolated to 4×4×4 wavevectors, with the long-ranged forces of the Born charges. A mode's diffusivity sums its couplings to the others by the heat flux, and we gave that sum's delta function a Gaussian's standard deviation of 1.6 meV, which is four spacings of the lower half of the modes. The modes have Bose–Einstein statistics, and the structure is frozen at every temperature. Anharmonicity, the long free paths of sound waves, any electrons' heat and a film's interfaces are left out.", "known_error": "It usually reads low, and it failed its check on films. For about 55 bulk oxide glasses at room temperature, it gave a median 0.8 of the measured value, and 0.65 to 1.1 for eight in ten. About a quarter of those were measured as diffusivities, which we multiplied by our own heat capacities. For 19 oxide and nitride films the median was 0.8 too, but that range was 0.5 to 1.6, and it predicted the changes between one laboratory's films no better than assuming none. In–Zn and In–Ga–Zn oxides read 0.45 to 0.75, and no oxide of Hf or Zr could be checked. Other temperatures are nearly unchecked, and the cold values can be much lower still, as Si₃N₄'s was at 100 K.", "at_300_k_w_per_m_k": 0.708, "along_x_y_and_z_at_300_k_w_per_m_k": [0.8, 0.753, 0.572], "by_temperature_w_per_m_k": {"100 K": 0.383, "150 K": 0.507, "200 K": 0.594, "250 K": 0.658, "300 K": 0.708, "400 K": 0.782, "500 K": 0.833, "600 K": 0.869}}, "dielectric_response": {"method": "Perturbation theory in r²SCAN+rVV10 by our DFT code, on a shifted 2×2×2 mesh, with the ions' part from the harmonic modes at Γ. One soft mode can dominate that part in a cell.", "known_error": "These weren't themselves checked against measurements. In 356 oxide cells both constants were a median 2% above those of a method in VASP, whose static constant erred by about 25% against measured oxides. That one was 1.6 to 1.8 times too high for five of nine films with much La or Zr, and only 0.4 to 0.6 of the four highest measured constants, those of Nb₂O₅, SrTa₂O₆, LaLuO₃ and a bismuth borate.", "electronic_dielectric_constant": 2.74, "static_dielectric_constant": 8.1, "mean_born_charges_e": {"B": 2.34, "O": -1.77, "Si": 3.39, "Y": 3.66}}, "run_times": ["r²SCAN+rVV10 relaxation, perturbation theory with a field and Allen–Feldman sums in our DFT code (102 atoms): 383 s on 16 vCPUs (AMD EPYC)."]}